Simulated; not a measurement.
{"material": "β-Al₁.₂₅In₀.₅Ga₀.₂₅O₃/β-Al₀.₇₅Ga₁.₂₅O₃ on β-Ga₂O₃(−201)", "family": "junctions of β-Ga₂O₃'s alloys", "design": {"substrate": "beta-Ga2O3", "face": "-201", "first": "beta-Al1.25In0.5Ga0.25O3", "second": "beta-Al0.75Ga1.25O3"}, "junction": "β-Al₁.₂₅In₀.₅Ga₀.₂₅O₃/β-Al₀.₇₅Ga₁.₂₅O₃ on β-Ga₂O₃(−201)", "structure": "β-gallia", "substrate": "β-Ga₂O₃", "face": "(−201)", "method": {"program": "dft", "version": "0.2.0 for most permittivities and relaxations of superlattices", "settings": "PAW at 520 eV. Each layer is relaxed in r²SCAN as a strained bulk crystal. Its band edges are those of a dielectric-dependent hybrid, which is PBE0 with its share of exact exchange set once to the inverse of the layer's electronic permittivity in r²SCAN. r²SCAN adds the shifts from a finer k-mesh and from spin–orbit coupling. The potentials at the atoms of an r²SCAN superlattice line up the two layers, whose middles are held while the interfaces relax, and the barriers are the mean of its two interfaces'."}, "check_against_measurements": {"summary": "The barrier for electrons was compared with 10 measured junctions of β-(Al,Ga)₂O₃ on β-Ga₂O₃ (Bhuiyan et al., 2020, 2021 and 2023; Wakabayashi et al., 2018), each a valence offset from photoemission plus measured gaps, with up to 52% Al, which was rounded to eighths. Its mean error was 0.07 eV in a value and 0.12 eV in a change between two junctions, but nine of the ten come from one laboratory and are uncertain by 0.15 to 0.2 eV, and four are on (100), which isn't offered here since its calculated value depends by up to 0.2 eV on where the alloy's cell is cut. The barrier for holes, on which the type of alignment rests, failed its check, and the face's effect, alloys with In or more Al, other substrates and the gaps are unchecked.", "properties": {"barrier for electrons": {"bar": "met", "least_change_taken_as_resolved": "0.2 eV"}}, "failed": {"barrier for holes": "an error in a change of 0.133 eV, against a bar of 0.06 and 0.125 for predicting no change"}}, "warnings": "An alloy is one small ordered cell, the interfaces are undoped, and the atoms don't vibrate. Whether a layer could be grown, or would relax its strain, separate or take another structure, is untested.", "definitions": "The barrier for electrons is the second layer's conduction edge less the first's, and that for holes is the first's valence edge less the second's. Of the four methods, the last is the result, and the only one that the check against measurements speaks of. The substrate only sets the lattice in the plane. Strain is positive under tension, against a lattice that in an alloy is interpolated linearly between calculated ones.", "barriers_from_the_first_layer_into_the_second_eV": {"r²SCAN": {"electrons": -0.074, "holes": 0.289}, "HSE06": {"electrons": -0.009, "holes": 0.278}, "dielectric-dependent hybrid": {"electrons": -0.041, "holes": 0.187}, "that hybrid with spin–orbit coupling": {"electrons": -0.041, "holes": 0.186}}, "calculated_alignment": "between straddling and staggered, as one barrier is under 0.1 eV", "layers": [{"material": "β-Al₁.₂₅In₀.₅Ga₀.₂₅O₃", "is_an_ordered_model_of_an_alloy": true, "strains_along_the_cell_vectors_in_the_plane_percent": [-1.17, -0.43], "principal_strains_in_the_plane_percent": [-1.17, -0.43], "strain_along_the_growth_percent": 1.04, "mean_bonds_A": {"In–O": 2.131, "Al–O": 1.967, "Al–O in tetrahedra": 1.781, "Ga–O in tetrahedra": 1.821}, "electronic_permittivity_r2scan": 3.32, "share_of_exact_exchange": 0.301, "orbitals_of_the_edges_r2scan": {"valence": {"O 2p": 0.97, "Al 3p": 0.019}, "conduction": {"O 2s": 0.272, "O 2p": 0.119, "In 5s": 0.265, "In 5p": 0.023, "Al 3s": 0.17, "Al 3p": 0.009, "Ga 4s": 0.141}}, "gap_eV": {"r²SCAN": 3.265, "HSE06": 4.337, "dielectric-dependent hybrid": 5.584, "that hybrid with spin–orbit coupling": 5.586}, "structure_before_relaxing_A": {"symbols": ["O", "O", "O", "O", "O", "O", "O", "O", "O", "O", "O", "O", "In", "Al", "In", "Al", "Al", "Al", "Al", "Ga"], "cell": [[14.736743, 0.0, 0.0], [0.0, 3.039, 0.0], [3.444544, 0.0, 4.696088]], "positions": [[3.296923, 0.0, 1.019051], [10.665294, 1.5195, 1.019051], [13.062981, 0.0, 1.033139], [5.694609, 1.5195, 1.033139], [8.222229, 0.0, 1.244463], [15.590601, 1.5195, 1.244463], [9.959059, 0.0, 3.451625], [2.590687, 1.5195, 3.451625], [5.118307, 0.0, 3.662949], [12.486679, 1.5195, 3.662949], [14.884365, 0.0, 3.677037], [7.515993, 1.5195, 3.677037], [5.03116, 0.0, 0.028177], [12.399532, 1.5195, 0.028177], [13.150128, 0.0, 4.667912], [5.781756, 1.5195, 4.667912], [14.736586, 0.0, 1.807994], [7.368214, 1.5195, 1.807994], [3.444702, 0.0, 2.888094], [10.813073, 1.5195, 2.888094]]}, "structure_after_relaxing_A": {"symbols": ["O", "O", "O", "O", "O", "O", "O", "O", "O", "O", "O", "O", "In", "Al", "In", "Al", "Al", "Al", "Al", "Ga"], "cell": [[14.736743, 0.0, 0.0], [0.0, 3.039, 0.0], [3.430184, 0.0, 4.722011]], "positions": [[3.095505, 0.0, 1.123852], [10.918513, 1.5195, 0.992633], [13.229359, -0.0, 0.895846], [5.720578, 1.5195, 1.208305], [8.084279, 0.0, 1.398273], [15.520589, 1.5195, 1.27329], [10.021663, -0.0, 3.37841], [2.645405, 1.5195, 3.436139], [4.931233, 0.0, 3.813893], [12.537197, 1.5195, 3.503108], [15.072173, -0.0, 3.593595], [7.247699, 1.5195, 3.686165], [4.952433, 0.0, 0.028841], [12.579354, 1.5195, -0.063637], [13.196199, 0.0, 4.73338], [5.581914, 1.5195, 4.759197], [14.77426, -0.0, 1.795963], [7.295147, 1.5195, 1.911477], [3.383187, 0.0, 2.924111], [10.882584, 1.5195, 2.827267]]}}, {"material": "β-Al₀.₇₅Ga₁.₂₅O₃", "is_an_ordered_model_of_an_alloy": true, "strains_along_the_cell_vectors_in_the_plane_percent": [1.42, 1.6], "principal_strains_in_the_plane_percent": [1.42, 1.6], "strain_along_the_growth_percent": -1.12, "mean_bonds_A": {"Al–O": 1.952, "Ga–O": 2.003, "Ga–O in tetrahedra": 1.851}, "electronic_permittivity_r2scan": 3.48, "share_of_exact_exchange": 0.288, "orbitals_of_the_edges_r2scan": {"valence": {"O 2p": 0.984, "Ga 3d": 0.01}, "conduction": {"O 2s": 0.306, "O 2p": 0.051, "Al 3s": 0.138, "Ga 4s": 0.497, "Ga 4p": 0.007}}, "gap_eV": {"r²SCAN": 3.48, "HSE06": 4.606, "dielectric-dependent hybrid": 5.731, "that hybrid with spin–orbit coupling": 5.731}, "structure_before_relaxing_A": {"symbols": ["O", "O", "O", "O", "O", "O", "O", "O", "O", "O", "O", "O", "Al", "Al", "Al", "Ga", "Ga", "Ga", "Ga", "Ga"], "cell": [[14.736743, 0.0, 0.0], [0.0, 3.039, 0.0], [3.354943, 0.0, 4.591424]], "positions": [[3.277479, 0.0, 0.996339], [10.645851, 1.5195, 0.996339], [13.043268, 0.0, 1.010113], [5.674897, 1.5195, 1.010113], [8.198485, 0.0, 1.216727], [15.566856, 1.5195, 1.216727], [9.893202, 0.0, 3.374697], [2.52483, 1.5195, 3.374697], [5.048419, 0.0, 3.581311], [12.41679, 1.5195, 3.581311], [14.814208, 0.0, 3.595085], [7.445836, 1.5195, 3.595085], [5.030622, 0.0, 0.027549], [12.398994, 1.5195, 0.027549], [13.061064, 0.0, 4.563876], [5.692693, 1.5195, 4.563876], [14.70209, 0.0, 1.767698], [7.333718, 1.5195, 1.767698], [3.389597, 0.0, 2.823726], [10.757969, 1.5195, 2.823726]]}, "structure_after_relaxing_A": {"symbols": ["O", "O", "O", "O", "O", "O", "O", "O", "O", "O", "O", "O", "Al", "Al", "Al", "Ga", "Ga", "Ga", "Ga", "Ga"], "cell": [[14.736743, 0.0, 0.0], [0.0, 3.039, 0.0], [3.445136, 0.0, 4.581232]], "positions": [[3.366894, 0.0, 0.989491], [10.685802, 1.5195, 0.977762], [13.026165, -0.0, 0.95332], [5.727219, 1.5195, 0.944212], [8.285823, -0.0, 1.168453], [15.57376, 1.5195, 1.206812], [9.942238, 0.0, 3.404323], [2.515341, 1.5195, 3.410379], [5.099283, 0.0, 3.573707], [12.503908, 1.5195, 3.625281], [14.843493, 0.0, 3.618085], [7.559053, 1.5195, 3.590447], [5.052019, 0.0, 0.01432], [12.354915, 1.5195, 0.018298], [13.170861, 0.0, 4.571819], [5.798531, 1.5195, 4.563366], [14.681985, -0.0, 1.752213], [7.394393, 1.5195, 1.723624], [3.406225, 0.0, 2.856964], [10.83089, 1.5195, 2.849446]]}}], "superlattice": {"thicknesses_A": {"β-Al₀.₇₅Ga₁.₂₅O₃": 13.7, "β-Al₁.₂₅In₀.₅Ga₀.₂₅O₃": 14.2}, "atoms_held": [1, 4, 7, 10, 13, 16, 19, 22, 25, 28, 31, 34, 37, 40, 43, 46, 49, 52, 55, 58, 61, 64, 67, 70, 73, 76, 79, 82, 85, 88, 91, 94, 97, 100, 103, 106, 109, 112, 115, 118], "structure_before_relaxing_A": {"symbols": ["O", "O", "O", "O", "O", "O", "O", "O", "O", "O", "O", "O", "O", "O", "O", "O", "O", "O", "O", "O", "O", "O", "O", "O", "O", "O", "O", "O", "O", "O", "O", "O", "O", "O", "O", "O", "Al", "Al", "Al", "Al", "Al", "Al", "Al", "Al", "Al", "Ga", "Ga", "Ga", "Ga", "Ga", "Ga", "Ga", "Ga", "Ga", "Ga", "Ga", "Ga", "Ga", "Ga", "Ga", "O", "O", "O", "O", "O", "O", "O", "O", "O", "O", "O", "O", "O", "O", "O", "O", "O", "O", "O", "O", "O", "O", "O", "O", "O", "O", "O", "O", "O", "O", "O", "O", "O", "O", "O", "O", "In", "In", "In", "Al", "Al", "Al", "In", "In", "In", "Al", "Al", "Al", "Al", "Al", "Al", "Al", "Al", "Al", "Al", "Al", "Al", "Ga", "Ga", "Ga"], "cell": [[14.736743, 0.0, 0.0], [0.0, 3.039, 0.0], [5.889217, 0.0, 27.909729]], "positions": [[3.366894, 0.0, 0.989491], [6.81203, 0.0, 5.570723], [10.257166, 0.0, 10.151955], [10.685802, 1.5195, 0.977762], [14.130938, 1.5195, 5.558994], [2.839331, 1.5195, 10.140226], [13.026165, 0.0, 0.95332], [1.734558, 0.0, 5.534552], [5.179694, 0.0, 10.115784], [5.727219, 1.5195, 0.944212], [9.172355, 1.5195, 5.525444], [12.617491, 1.5195, 10.106676], [8.285823, 0.0, 1.168453], [11.730959, 0.0, 5.749685], [15.176095, 0.0, 10.330917], [0.837017, 1.5195, 1.206812], [4.282153, 1.5195, 5.788044], [7.727289, 1.5195, 10.369276], [9.942238, 0.0, 3.404323], [13.387374, 0.0, 7.985555], [16.83251, 0.0, 12.566787], [2.515341, 1.5195, 3.410379], [5.960477, 1.5195, 7.991611], [9.405613, 1.5195, 12.572843], [5.099283, 0.0, 3.573707], [8.544419, 0.0, 8.154939], [11.989555, 0.0, 12.736171], [12.503908, 1.5195, 3.625281], [15.949044, 1.5195, 8.206513], [4.657437, 1.5195, 12.787745], [14.843493, 0.0, 3.618085], [3.551886, 0.0, 8.199317], [6.997022, 0.0, 12.780549], [7.559053, 1.5195, 3.590447], [11.004189, 1.5195, 8.171679], [14.449325, 1.5195, 12.752911], [5.052019, 0.0, 0.01432], [8.497155, 0.0, 4.595552], [11.942291, 0.0, 9.176784], [12.354915, 1.5195, 0.018298], [1.063308, 1.5195, 4.59953], [4.508444, 1.5195, 9.180762], [13.170861, 0.0, 4.571819], [16.615997, 0.0, 9.153051], [5.32439, 0.0, 13.734283], [5.798531, 1.5195, 4.563366], [9.243667, 1.5195, 9.144598], [12.688803, 1.5195, 13.72583], [14.681985, 0.0, 1.752213], [3.390378, 0.0, 6.333445], [6.835514, 0.0, 10.914677], [7.394393, 1.5195, 1.723624], [10.839529, 1.5195, 6.304856], [14.284665, 1.5195, 10.886088], [3.406225, 0.0, 2.856964], [6.851361, 0.0, 7.438196], [10.296497, 0.0, 12.019428], [10.83089, 1.5195, 2.849446], [14.276026, 1.5195, 7.430678], [2.984419, 1.5195, 12.01191], [13.430913, 0.0, 14.867548], [16.861097, 0.0, 19.589559], [5.554538, 0.0, 24.31157], [6.517178, 1.5195, 14.736329], [9.947362, 1.5195, 19.45834], [13.377546, 1.5195, 24.180351], [8.828024, 0.0, 14.639542], [12.258208, 0.0, 19.361553], [15.688392, 0.0, 24.083564], [16.055986, 1.5195, 14.952001], [4.749427, 1.5195, 19.674012], [8.179611, 1.5195, 24.396023], [3.682944, 0.0, 15.141969], [7.113128, 0.0, 19.86398], [10.543312, 0.0, 24.585991], [11.119254, 1.5195, 15.016986], [14.549438, 1.5195, 19.738997], [17.979622, 1.5195, 24.461008], [5.620328, 0.0, 17.122106], [9.050512, 0.0, 21.844117], [12.480696, 0.0, 26.566128], [12.980813, 1.5195, 17.179835], [16.410997, 1.5195, 21.901846], [19.841181, 1.5195, 26.623857], [15.266641, 0.0, 17.557589], [18.696825, 0.0, 22.2796], [7.390266, 0.0, 27.001611], [8.135862, 1.5195, 17.246804], [11.566046, 1.5195, 21.968815], [14.99623, 1.5195, 26.690826], [10.670838, 0.0, 17.337291], [14.101022, 0.0, 22.059302], [17.531206, 0.0, 26.781313], [17.583107, 1.5195, 17.429861], [6.276548, 1.5195, 22.151872], [9.706732, 1.5195, 26.873883], [15.287841, 0.0, 13.772537], [3.981282, 0.0, 18.494548], [7.411466, 0.0, 23.216559], [8.178019, 1.5195, 13.680059], [11.608203, 1.5195, 18.40207], [15.038387, 1.5195, 23.124081], [8.794864, 0.0, 18.477076], [12.225048, 0.0, 23.199087], [9.766015, 0.0, 0.011369], [15.917322, 1.5195, 18.502893], [19.347506, 1.5195, 23.224904], [2.15173, 1.5195, 0.037186], [10.372925, 0.0, 15.539659], [13.803109, 0.0, 20.26167], [17.233293, 0.0, 24.983681], [17.630555, 1.5195, 15.655173], [6.323996, 1.5195, 20.377184], [9.75418, 1.5195, 25.099195], [13.718595, 0.0, 16.667807], [17.148779, 0.0, 21.389818], [5.84222, 0.0, 26.111829], [6.481249, 1.5195, 16.570963], [9.911433, 1.5195, 21.292974], [13.341617, 1.5195, 26.014985]]}, "structure_after_relaxing_A": {"symbols": ["O", "O", "O", "O", "O", "O", "O", "O", "O", "O", "O", "O", "O", "O", "O", "O", "O", "O", "O", "O", "O", "O", "O", "O", "O", "O", "O", "O", "O", "O", "O", "O", "O", "O", "O", "O", "Al", "Al", "Al", "Al", "Al", "Al", "Al", "Al", "Al", "Ga", "Ga", "Ga", "Ga", "Ga", "Ga", "Ga", "Ga", "Ga", "Ga", "Ga", "Ga", "Ga", "Ga", "Ga", "O", "O", "O", "O", "O", "O", "O", "O", "O", "O", "O", "O", "O", "O", "O", "O", "O", "O", "O", "O", "O", "O", "O", "O", "O", "O", "O", "O", "O", "O", "O", "O", "O", "O", "O", "O", "In", "In", "In", "Al", "Al", "Al", "In", "In", "In", "Al", "Al", "Al", "Al", "Al", "Al", "Al", "Al", "Al", "Al", "Al", "Al", "Ga", "Ga", "Ga"], "cell": [[14.736743, 0.0, 0.0], [0.0, 3.039, 0.0], [5.889217, 0.0, 27.909729]], "positions": [[3.247845, -0.0, 0.920534], [6.81203, 0.0, 5.570723], [10.252843, -0.0, 10.151992], [10.89408, 1.5195, 1.002729], [14.130938, 1.5195, 5.558994], [2.853318, 1.5195, 10.097575], [13.157508, 0.0, 0.841101], [1.734558, 0.0, 5.534552], [5.17426, -0.0, 10.142348], [5.565265, 1.5195, 0.898497], [9.172355, 1.5195, 5.525444], [12.596973, 1.5195, 10.09649], [8.030095, -0.0, 1.228076], [11.730959, 0.0, 5.749685], [15.175651, -0.0, 10.352426], [0.916969, 1.5195, 1.190789], [4.282153, 1.5195, 5.788044], [7.711776, 1.5195, 10.358619], [9.931812, 0.0, 3.363756], [13.387374, 0.0, 7.985555], [17.025939, 0.0, 12.475375], [2.531049, 1.5195, 3.412916], [5.960477, 1.5195, 7.991611], [9.383444, 1.5195, 12.548856], [5.096112, 0.0, 3.534537], [8.544419, 0.0, 8.154939], [11.910618, -0.0, 12.839356], [12.521918, 1.5195, 3.640681], [15.949044, 1.5195, 8.206513], [4.720815, 1.5195, 12.855201], [14.854169, 0.0, 3.604331], [3.551886, 0.0, 8.199317], [7.029699, 0.0, 12.814172], [7.532713, 1.5195, 3.620339], [11.004189, 1.5195, 8.171679], [14.269084, 1.5195, 12.732832], [4.9069, -0.0, -0.032576], [8.497155, 0.0, 4.595552], [11.928283, -0.0, 9.17156], [12.516971, 1.5195, -0.109992], [1.063308, 1.5195, 4.59953], [4.514621, 1.5195, 9.167213], [13.187916, 0.0, 4.574526], [16.615997, 0.0, 9.153051], [5.364512, 0.0, 13.7914], [5.782365, 1.5195, 4.571789], [9.243667, 1.5195, 9.144598], [12.559129, 1.5195, 13.860411], [14.760385, 0.0, 1.720409], [3.390378, 0.0, 6.333445], [6.845249, -0.0, 10.952828], [7.171016, 1.5195, 1.786375], [10.839529, 1.5195, 6.304856], [14.253462, 1.5195, 10.874019], [3.3877, 0.0, 2.791862], [6.851361, 0.0, 7.438196], [10.275665, -0.0, 12.027102], [10.865324, 1.5195, 2.868985], [14.276026, 1.5195, 7.430678], [3.139117, 1.5195, 11.937912], [13.521858, 0.0, 14.929424], [16.861097, 0.0, 19.589559], [5.549258, -0.0, 24.306698], [6.315491, 1.5195, 14.73149], [9.947362, 1.5195, 19.45834], [13.333008, 1.5195, 24.244383], [8.707015, -0.0, 14.735414], [12.258208, 0.0, 19.361553], [15.680315, -0.0, 24.07111], [16.216689, 1.5195, 14.949663], [4.749427, 1.5195, 19.674012], [8.18461, 1.5195, 24.409945], [3.915685, 0.0, 15.074548], [7.113128, 0.0, 19.86398], [10.528191, 0.0, 24.538189], [11.035443, 1.5195, 15.048387], [14.549438, 1.5195, 19.738997], [17.977865, 1.5195, 24.45862], [5.666611, 0.0, 17.199132], [9.050512, 0.0, 21.844117], [12.256025, -0.0, 26.651753], [12.984359, 1.5195, 17.191334], [16.410997, 1.5195, 21.901846], [19.844197, 1.5195, 26.629366], [15.288339, 0.0, 17.577329], [18.696825, 0.0, 22.2796], [7.446657, 0.0, 26.909254], [8.142452, 1.5195, 17.220615], [11.566046, 1.5195, 21.968815], [14.869028, 1.5195, 26.692575], [10.668866, -0.0, 17.357218], [14.101022, 0.0, 22.059302], [17.491298, -0.0, 26.752706], [17.639676, 1.5195, 17.379936], [6.276548, 1.5195, 22.151872], [9.852219, 1.5195, 26.872264], [15.392394, 0.0, 13.80496], [3.981282, 0.0, 18.494548], [7.422288, 0.0, 23.22029], [8.018528, 1.5195, 13.806461], [11.608203, 1.5195, 18.40207], [15.023902, 1.5195, 23.134601], [8.776611, -0.0, 18.479595], [12.225048, 0.0, 23.199087], [9.730631, -0.0, -0.019772], [15.938583, 1.5195, 18.504632], [19.347506, 1.5195, 23.224904], [2.262468, 1.5195, -0.09186], [10.291001, -0.0, 15.586926], [13.803109, 0.0, 20.26167], [17.220326, 0.0, 24.951067], [17.822791, 1.5195, 15.58963], [6.323996, 1.5195, 20.377184], [9.779999, 1.5195, 25.088037], [13.740096, -0.0, 16.724255], [17.148779, 0.0, 21.389818], [5.850147, 0.0, 26.095301], [6.460763, 1.5195, 16.566252], [9.911433, 1.5195, 21.292974], [13.166513, 1.5195, 26.105766]]}}, "run_times": ["r²SCAN relaxation of a strained layer in the DFT code (20 atoms): 32 s on 16 vCPUs (AMD EPYC).", "r²SCAN bands and permittivity of a strained layer in the DFT code (20 atoms): 71 s on 16 vCPUs (Intel Xeon).", "r²SCAN, HSE06, dielectric-dependent hybrid and spin–orbit levels of a strained layer in the DFT code (20 atoms): 43 s on 16 vCPUs (AMD EPYC).", "r²SCAN relaxation of a strained layer in the DFT code (20 atoms): 46 s on 16 vCPUs (Intel Xeon).", "r²SCAN bands and permittivity of a strained layer in the DFT code (20 atoms): 166 s on 16 vCPUs (AMD EPYC).", "r²SCAN, HSE06, dielectric-dependent hybrid and spin–orbit levels of a strained layer in the DFT code (20 atoms): 38 s on 16 vCPUs (AMD EPYC).", "r²SCAN relaxation of the superlattice (120 atoms): 61 s on 16 vCPUs (AMD EPYC)."]}